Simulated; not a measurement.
{"formula": "InGaO3", "space_group": "P6_3/mmc", "property": "an insulator's optical gap, which is its quasiparticle gap less the exciton's binding", "method": {"name": "G₀W₀ with the Wannier–Mott model, starting from the crystal as relaxed in r²SCAN", "program": "dft", "as_run": ["Optical gap by G₀W₀, with the Wannier–Mott model in place of the Bethe–Salpeter equation, in the DFT code, from r²SCAN's states on its structure from r²SCAN. Spin–orbit coupling, phonons and the ions' screening are left out."], "by_quantity": ["optical gap: G₀W₀ and the Wannier–Mott model, for the lowest exciton, which may be dark or indirect; estimated for the indirect exciton, with the direct one at 3.75 eV, and with the binding by the Wannier–Mott model"], "in_general": "The lowest singlet exciton's binding energy is taken off G₀W₀'s gap from r²SCAN, which copper can make 1 eV too low. Spin–orbit coupling, phonons and the ions' screening are left out. The result missed 45 measured optical gaps above 3 eV by 0.4 eV on average, against HSE06's 0.8. It was 0.3 eV too high in d⁰ and f⁰ oxides under 5 eV, probably partly because our basis is incomplete, and averaged 0.3 too low above 5 eV. The DFT code calculates the quasiparticle levels and solves the equation. Our own scripts extrapolate both in k-points and basis, subtract the binding from the gap, and solve the Wannier–Mott model for an exciton that is too wide.", "caveats": ["No parameter was fitted to measurement, but r²SCAN is G₀W₀'s usual start here because it came nearest to measured gaps in tests, which may have included this crystal."]}, "notes": ["Optical gap by G₀W₀, with the Wannier–Mott model in place of the Bethe–Salpeter equation, in the DFT code, from r²SCAN's states on its structure from r²SCAN. Spin–orbit coupling, phonons and the ions' screening are left out."], "caution": "Some of these results are doubtful; see the notes after them.", "structure": {"cell": {"a": 3.321, "c": 12.045}, "sites": [["In", "2a", 0, 0, 0], ["Ga", "2c", "1/3", "2/3", 0.25], ["O", "2b", 0, 0, 0.25], ["O", "4f", "1/3", "2/3", 0.0875]], "relaxed_in": "r²SCAN", "starting_structure": "a measured one from the Crystallography Open Database"}, "values": {"optical_gap_by_G₀W₀_and_the_Wannier–Mott_model_in_eV": "3.46 (estimated for the indirect exciton, with the direct one at 3.75 eV, and with the binding by the Wannier–Mott model)", "energy_of_the_lowest_direct_exciton_by_G₀W₀_and_the_Wannier–Mott_model_in_eV": 3.75, "excess_of_the_least_direct_gap_over_the_band_gap_by_G₀W₀_before_the_exciton_in_eV": 0.29, "binding_energy_of_the_exciton_that_the_optical_gap_counts_in_eV": "0.19 (by the Wannier–Mott model)", "band_gap_by_G₀W₀_before_the_exciton_in_eV": 3.65, "is_found_to_have_a_dark_or_weak_lowest_exciton_with_no_bright_line_within_0.4_eV_(counted_as_no_if_its_brightness_isn't_calculated)": false}, "notes_on_the_results": {"notes": ["Band gap by G₀W₀: 3.65 eV, indirect, from a point near k = (0.22, 0.02, 0) to Γ. The least direct gap is 3.94 eV, at Γ. Here k is in the reciprocal axes of the conventional cell.", "The exciton is too wide for the equation's k-meshes, so its binding there isn't settled. The Wannier–Mott model stands in, with r²SCAN's masses and an electronic permittivity of 4.09 by perturbation theory. It gives a binding energy of 0.19 eV. The model is solved variationally, with a hydrogen-like orbit that has its own radius along each axis, since a mean over directions would bind this exciton too weakly. The exciton's brightness isn't calculated.", "Optical gap: 3.46 eV, with a numerical error of about 0.12 eV. That is an estimate of the indirect exciton's energy. Only the direct exciton is calculated, which lies at 3.75 eV, and the indirect one is taken to be bound as strongly. Light makes an indirect exciton only with a phonon, so absorption begins weakly.", "Spin–orbit coupling changes r²SCAN's gap by under 0.02 eV, which isn't included."], "on_the_method": {"caveats": ["The exciton is too wide for the equation's k-meshes, so its binding there isn't settled. The Wannier–Mott model stands in, with r²SCAN's masses and an electronic permittivity of 4.09 by perturbation theory. It gives a binding energy of 0.19 eV.", "Optical gap: 3.46 eV, with a numerical error of about 0.12 eV. That is an estimate of the indirect exciton's energy."], "uncertainty_of_the_calculation": {"optical gap": "0.12 eV"}}}, "run_times": {"this_calculation": ["G₀W₀@r²SCAN quasiparticle energies with their ground state, 5 runs (10 atoms): from 9 s (12 k-points, 305 bands, 100 eV screening cutoff) to 65 s (12 k-points, 1,155 bands, 260 eV screening cutoff) on 4 vCPUs, summing to 2.5 min.", "G₀W₀@r²SCAN quasiparticle energies with their ground state (10 atoms, 128 k-points, 305 bands, 100 eV screening cutoff): 14 s on 16 vCPUs (AMD EPYC).", "r²SCAN single point with band energies, 4 runs (10 atoms): from 3 s (98 k-points, bands at 1 k-point) to 11 s (98 k-points, bands at 26 k-points) on 4 vCPUs (AMD EPYC), summing to 28 s.", "r²SCAN DFPT permittivity and Born charges with their ground state (10 atoms, 300 k-points, 400-point k-mesh for the field's response in a reduced basis, 784-point k-mesh for the sum of the electric susceptibility): 97 s on 16 vCPUs (AMD EPYC).", "BSE@r²SCAN singlet and triplet excitons with their ground state and RPA screening, 4 runs (10 atoms, 10 valence and 2 conduction bands, 92 empty bands in the screening, 50 eV screening cutoff): from 16 s (72 k-points) to 8.9 min (784 k-points) on 16 vCPUs, summing to 14 min.", "r²SCAN+SOC single point with band energies (10 atoms, 98 k-points, with a search for the band edges over many further k-points): 9 s on 4 vCPUs (Intel Xeon 6975P-C).", "Together these used 4.5 vCPU-hours."]}}